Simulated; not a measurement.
{"formula": "LaPt", "space_group": "Cmcm", "property": "surface energy and work function", "of": {"face": "(1 1 0)", "termination": "La, with Pt at 1.03 Å beneath it as cut"}, "method": {"name": "r²SCAN on a slab", "program": "dft", "known_error": "In our r²SCAN tests, work functions were 0.2 eV too low on average and up to 0.7 (37 faces of 16 crystals), and five elements' mean surface energies within 21% of measurement; compounds' are untested."}, "notes": ["The surface stress is rough: in our test on one face of a metal, it went from 0.8 to 1.9 N/m with the mesh and the thickness.", "The cut breaks 22.3 La–La (3.78 to 3.99 Å) and 22.3 La–Pt (3.06 to 3.23 Å) bonds per nm², for the two new faces together.", "The slab is bare and stoichiometric. A learned potential (PET-OMat) chose its cut and starting positions, from which r²SCAN relaxed it. A reconstruction may have been missed, and no other thickness was tried.", "The values leave out spin–orbit coupling."], "values": {"surface_energy_J_per_m2": 1.16, "work_function_eV": 2.18, "tensile_surface_stress_averaged_over_directions_N_per_m": 1.3, "outer_atoms_move_out_from_slab_middle_A": {"La": -0.17}}, "structure": {"cell": {"a": 3.987, "b": 11.176, "c": 4.541}, "sites": [["La", "4c", 0, 0.1352, 0.25], ["Pt", "4c", 0, 0.4081, 0.25]], "relaxed_in": "r²SCAN", "starting_structure": "a calculated one from the Materials Project", "slab": {"atoms": 16, "thickness_A": 15.0, "surface_cell": {"a": 4.54, "b": 5.93, "gamma": 90.0}}}, "ground_state": {"method": "r²SCAN", "program": "dft", "energy_above_hull_meV_per_atom": 0, "magnetic_order": "none"}, "notes_on_the_results": {"notes": ["Another cut of this face gives 1.07 J/m²."]}, "run_times": {"this_property": ["The learned potential PET-OMat, first guess at the structure, which DFT may not use (4 atoms): 9 s on 4 vCPUs (AMD EPYC).", "The learned potential PET-OMat, screening and relaxations of candidate slabs, 3 runs (at most 112 atoms): from 23 s (1 face) to 1.9 min (13 faces) on 16 vCPUs, summing to 2.8 min.", "r²SCAN relaxation in a fixed cell, 6 runs (cell with vacuum): from 16 s (12 atoms, 80 k-points, 4 steps) to 92 s (24 atoms, 35 k-points, 4 steps) on 16 vCPUs, summing to 4.2 min.", "r²SCAN single point, 7 runs: from 15 s (8 atoms, 1,050 k-points) to 2.6 min (24 atoms, 70 k-points, cell with vacuum) on 16 vCPUs, summing to 5.6 min.", "r²SCAN single point, 3 runs (4 atoms): from 22 s (2,940 k-points) to 40 s (2,016 k-points) on 4 vCPUs (AMD EPYC), summing to 92 s.", "Together these used 3.5 vCPU-hours.", "These runs were for 6 cuts of its faces together."]}}